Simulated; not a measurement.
{"formula": "YbZn13", "space_group": "Fm-3c", "property": "plasma frequency and Fermi velocity", "method": {"name": "r²SCAN", "program": "The DFT code and BoltzTraP2 26.3.1", "known_error": "In our tests on 28 metals, its plasma frequencies missed the measured ones by 13% in the median and were mostly too high, most of all in the magnets Fe and FeSn, at 1.7 and 2.6 times the measured."}, "notes": ["BoltzTraP2 interpolated the bands from 328 irreducible k-points. The sums over the Fermi surface are at 300 K, without spin–orbit coupling. The plasma frequency is Drude's, unscreened. All electrons are taken to have one mean free path λ, which isn't calculated. Correlations that make electrons heavier are left out.", "The remaining notes are on the crystal's structure and ground state.", "r²SCAN binds trivalent Yb too weakly, by about 0.6 eV for each Yb atom beyond its usual error, and divalent YbCl₂ by 0.4, in our tests against measurement. It also puts Yb's filled 4f levels too high, which narrows the gap of a compound of divalent Yb or closes it."], "values": {"plasma_frequency_eV": 3.56, "rms_fermi_velocity_1e5_m_per_s": 6.61, "resistivity_times_mean_free_path_1e-16_ohm_m2": 27.6}, "structure": {"cell": {"a": 11.991}, "sites": [["Yb", "8a", 0.25, 0.25, 0.25], ["Zn", "8b", 0, 0, 0], ["Zn", "96i", 0, 0.1205, 0.1797]], "relaxed_in": "r²SCAN", "starting_structure": "a calculated one from the Materials Project"}, "ground_state": {"method": "r²SCAN", "program": "dft", "energy_above_hull_meV_per_atom": 0, "magnetic_order": "none"}, "notes_on_the_results": {"notes": ["On their own k-mesh, these sums have 0.17 states per eV and atom at the Fermi level."]}, "run_times": {"this_property": ["r²SCAN single point with band energies, 9 runs (28 atoms, 5×5×5 k-mesh): from 10 s (bands at 16 k-points) to 1.9 min (bands at 320 k-points) on 16 vCPUs, summing to 9.1 min.", "BoltzTraP2, band interpolation and Boltzmann transport, 5 runs (28 atoms, 20 bands): from 15 s (16 irreducible k-points) to 20 s (328 irreducible k-points) on 4 vCPUs (Intel Xeon), summing to 87 s.", "Together these used 2.5 vCPU-hours."]}}